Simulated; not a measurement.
{"formula": "HfCoSb", "space_group": "F-43m", "property": "dielectric response", "method": {"name": "r²SCAN perturbation theory, at 0 K", "program": "our DFT code"}, "notes": ["In our tests on crystals that have gaps under 1.5 eV and no Pb or Bi, the electronic permittivity was up to 40% off.", "The indices and the reflectance, at normal incidence, hold well below the gap and above the vibrations, and the polarisability is by Clausius and Mossotti's relation.", "The listed frequencies are harmonic, at Γ and transverse, with each degenerate set given once. Stability away from Γ wasn't calculated.", "The static permittivity is for a cell that keeps its shape, so it leaves out any part from a piezoelectric strain.", "The values leave out spin–orbit coupling.", "The remaining notes are on the crystal's structure and ground state.", "The gap in r²SCAN is typically 20 to 30% too narrow, by our tests."], "caution": "Some of these results are doubtful; see the notes after them.", "values": {"static_permittivity": 24.3, "electronic_permittivity": 16.3, "ionic_permittivity": 8.03, "refractive_index": 4.03, "principal_refractive_indices": [4.034, 4.034, 4.034], "birefringence": 0.0, "reflectance_below_the_gap": 0.363, "electronic_polarisability_Å3_per_formula_unit": 10.9, "static_permittivity_tensor": [[24.3, 0, 0], [0, 24.3, 0], [0, 0, 24.3]], "electronic_permittivity_tensor": [[16.3, 0, 0], [0, 16.3, 0], [0, 0, 16.3]], "born_charges_e": [{"site": "Hf", "mean": 2.97}, {"site": "Co", "mean": -4.92}, {"site": "Sb", "mean": 1.94}], "infrared_active_frequencies_cm-1": [180, 236], "permittivity_that_each_adds": [0.29, 7.74], "other_optical_frequencies_cm-1": [], "highest_polar_longitudinal_frequency_cm-1": 287}, "structure": {"cell": {"a": 6.028}, "sites": [["Hf", "4a", 0, 0, 0], ["Co", "4c", 0.25, 0.25, 0.25], ["Sb", "4b", 0.5, 0.5, 0.5]], "relaxed_in": "r²SCAN", "starting_structure": "a calculated one from the Open Quantum Materials Database"}, "ground_state": {"method": "r²SCAN", "program": "our DFT code", "energy_above_hull_meV_per_atom": 0, "magnetic_order": "none"}, "repeats": [{"of": "the dielectric response", "report": ["The electronic permittivity wasn't repeated. The second code's response to finite fields didn't converge.", "VASP calculated the Born charges from Berry phases, and the vibrations at Γ from displacements, in r²SCAN, for the crystal as our DFT code relaxed it.", "Born charges in e, as means over directions: Hf +3.02, Co −4.92, Sb +1.90.", "Optical vibrations at Γ, without the longitudinal shift, in cm⁻¹: 179* (×3), 235* (×3). Those marked * are infrared-active. The lowest one's kinetic energy is 53% Sb and 46% Hf, and the highest one's 82% Co and 14% Sb. With our DFT code's electronic permittivity, the highest frequency with the field of a long polar wave is 287 cm⁻¹.", "With our DFT code's electronic part, whose mean is 16.28, VASP's charges and vibrations give a static permittivity of 24.4. The polar vibrations' mean frequency, weighted by what each adds and taken over inverse squares, is 232 cm⁻¹.", "The repeat took the electronic permittivity from our DFT code, so it doesn't test that."]}], "notes_on_the_results": {"notes": ["The k-mesh may be coarse for the vibrations. It wasn't refined further, since a small error in their forces would change the static permittivity by under 4%.", "Of the 8.03 that the ions add to the mean permittivity, 7.74 comes from the vibration at 236 cm⁻¹ (kinetic energy 82% Co and 13% Sb). The lowest vibration that adds 0.1 or more is at 180 cm⁻¹ (53% Sb and 45% Hf), and adds 0.29. The polar vibrations' mean frequency, weighted by what each adds and taken over inverse squares, is 233 cm⁻¹.", "The lowest optical vibration's kinetic energy is 53% Sb and 45% Hf, and the highest one's 82% Co and 13% Sb."], "on_the_method": {"known_error": "In our tests against measurements, in r²SCAN, electronic permittivities over 5, in transition metals' compounds, were typically 16% too high (12 crystals), and static ones from 20 to 40 were 16% off (20, mostly measured at room temperature)."}}, "run_times": {"this_property": ["Our DFT code, r²SCAN DFPT Γ-point phonons, permittivity and Born charges with their ground state (3 atoms, 7×7×7 k-mesh, further k-points of its own for the field's response): 13 s on 4 vCPUs (AMD EPYC)."]}}